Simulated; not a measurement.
{"film": "amorphous In–Ga oxide (In:Ga = 3:1)", "defect": "an oxygen vacancy", "method": "Plane-wave PAW DFT in VASP 6.6.1, with the potentials In_d, Ga_d_GW, Zn, O and H, at 450 eV, in a periodic amorphous cell of about 72 metal atoms, made self-consistent at the one k-point (¼, ¼, ¼). Each run begins with a rough one in PBEsol, which in a charged cell gives a BRMIX warning, as it starts from neutral atoms. Every run is a single point at a structure that r²SCAN relaxed in our DFT code, in a cell that a learned potential had quenched. A defect's structure is a minimum from a search about one site. It needn't be the lowest there, nor its charge the stable one. The cell has one defect for about 100 O, and a uniform background cancels any charge. Its O are matched to the perfect film's by the least movement, which also names any vacant site, and a distance from the defect is from the nearest of that site and its H. r²SCAN and LAK are meta-GGAs, and HSE06 is a screened hybrid. A quadrupole coupling, as NMR sees it, is C_Q = eQV_zz/h, where V_zz is the largest principal value in size of the electric field gradient at the nucleus, with the atoms at rest and no spin. η is that tensor's asymmetry, from 0 to 1, and near 1 the sign of C_Q means little. Q is 2.85783 for ²H, −25.58 for ¹⁷O, 772 for ¹¹⁵In, 107 for ⁷¹Ga and 122 for ⁶⁷Zn, in mb (Pyykkö, Mol. Phys. 116, 1328, 2018), the last good to 8%. The cores are frozen, so their polarisation is left out. The atoms described are any H, any hydroxyl's O, the nearest metal to any H on metal and, where electrons are trapped, the nearby metal or pair of metals whose spheres gain most s electrons in r²SCAN. Beside an H, those must also match the metals that hold the electrons in our DFT code. If that leaves no O or no metal, the most changed one is added, which is that within 4 Å whose 1s level the defect moves most, up or down. In, Ga and Zn count as bonded to O within 2.65, 2.35 and 2.5 Å, and to H within 2.45, 2.2 and 2.25, and H to O within 1.3.", "film's_making": "The film is modelled by 8 cubic, periodic and stoichiometric cells of 180 atoms, with no surface and no hydrogen of their own. A learned potential cooled each from a melt, at 10 K/ps from 1,900 to 700 K, at no pressure. r²SCAN relaxed the cells to zero pressure, though a cube keeps a shear stress of about 1 GPa, and aged them: it put a vacancy (neutral, and +2) or a proton at each O, or a hydride beside each metal atom, relaxed, undid that and relaxed again, and kept any form that was over 0.04 eV lower with no O–O or metal–metal bond. A wider search can still find lower ones. A sputtered or ALD film isn't made so, and its structure may differ.", "known_errors": "Against PySCF's r²SCAN with all electrons in 11 small molecules, the gradients at In, Ga and Zn were on average 10 to 12% too small with the usual potentials, and 2 to 4% with semicore ones, which free the next s and p shells. With either they were about 4% too small at O, and 3% too large at H. In four cells of amorphous InGaZnO₄, semicore potentials raised In's by 10%, Ga's by 9% and Zn's by 4%. No value here is corrected for that. In five defects' cells with the usual potentials, a cutoff of 600 eV or four k-points moved an element's in r²SCAN by under 1% on average. No larger cell was tried, and no second code has repeated a film.", "lab_check": "Against seven measured couplings of Zn, Ga and O in crystalline oxides and hydroxides, r²SCAN's median miss was 20%, which misses our bar of 15%, LAK's 20% and HSE06's 18%. r²SCAN's were 20 to 26% too small at three Ga, 43% at the one Zn, and up to 17% too large at three O. With semicore potentials, which we tried afterwards, its median miss was 18%. We found none at In or H, or in a film.", "series": "Quadrupole couplings: oxygen vacancies in amorphous In–Ga oxide (In:Ga = 3:1)", "cell": {"name": "cell 3, site 142", "atoms_with_no_defect": "In54 Ga18 O108", "side_Å": 13.35, "film's_density_g/cm³": 6.51}, "charge": "+2", "metals_about_the_vacant_site_in_the_perfect_film": "InGa2", "atoms_within_4_Å_of_the_defect_or_described_below,_by_their_numbers_in_this_cell,_xyz_in_Å": "the vacant site: 0.00 0.00 0.00; Ga 56: 1.90 0.75 -0.05; Ga 70: -0.57 1.28 1.54; O 168: 1.15 0.68 1.66; In 19: -1.65 0.30 -1.50; O 137: -1.57 1.63 0.05; O 178: 1.69 -0.27 -1.56; O 98: -0.76 -1.30 -2.55; O 169: 1.59 2.45 -0.59; O 150: -1.46 0.05 2.60; O 80: -0.31 1.65 -2.55; O 110: -2.95 -0.83 -0.28; Ga 63: -0.11 -2.77 -1.53; In 49: -2.28 -1.70 1.48; O 148: -1.44 -3.06 -0.28; O 139: 3.47 -0.14 0.36; O 104: 1.54 -3.04 -0.86; In 52: 0.88 0.10 -3.45; O 92: -0.79 3.01 2.05; In 13: 3.16 -1.75 -1.25; Ga 61: 0.62 3.31 -2.10", "about_this_form": ["A wider search in r²SCAN has since found a lower form at this site and charge."], "nuclei": [{"nucleus": "¹⁷O of atom 168", "is": "the most changed O within 4 Å", "neighbours_(and_how_many_O_each_metal_has)": "Ga at 1.83 Å (4 O), Ga at 1.87 Å (4 O), In at 2.27 Å (6 O)", "from_the_defect_Å": 2.13, "in_the_perfect_film": "Ga at 1.82 Å (4 O), In at 2.13 Å (6 O), In at 2.28 Å (6 O)", "moved_from_there_Å": 0.74, "in_the_perfect_film_in_r²SCAN": {"C_Q_MHz": 1.58, "η": 0.84}, "C_Q_MHz": {"r²SCAN": 5.33, "LAK": 4.91, "HSE06": 5.57}, "η": {"r²SCAN": 0.39, "LAK": 0.43, "HSE06": 0.38}}, {"nucleus": "¹¹⁵In of atom 19", "is": "the most changed metal within 4 Å", "neighbours": "O at 2.05, 2.10, 2.11, 2.11 and 2.18 Å; nearest metal In at 3.20 Å", "from_the_defect_Å": 2.25, "in_the_perfect_film": "O at 2.10, 2.13, 2.17, 2.18, 2.19 and 2.25 Å; nearest metal In at 3.09 Å", "moved_from_there_Å": 0.12, "in_the_perfect_film_in_r²SCAN": {"C_Q_MHz": 134, "η": 0.52}, "C_Q_MHz": {"r²SCAN": 180, "LAK": 180, "HSE06": 190}, "η": {"r²SCAN": 0.44, "LAK": 0.44, "HSE06": 0.45}}], "other_atoms_within_4_Å": {"columns": "the atom (and its neighbours), its distance from the defect in Å, C_Q in MHz in the perfect film in r²SCAN, the same here in r²SCAN, LAK and HSE06, and η here in r²SCAN", "rows": ["Ga 56 (4 O) 2.04 22.6 30.3 30.3 31.2 0.26", "Ga 70 (4 O) 2.08 14.4 -16.5 -16.4 -17.2 0.87", "O 137 (In2Ga, was In3) 2.27 5.73 5.79 5.44 6.03 0.48", "O 178 (In2Ga, was In3Ga) 2.32 -1.98 4.17 3.85 4.40 0.90", "O 98 (In3Ga) 2.96 -1.77 -2.51 -2.33 -2.66 0.92", "O 169 (InGa2) 2.98 4.05 4.64 4.29 4.85 0.93", "O 150 (In3Ga) 2.98 -1.82 2.63 2.54 2.69 0.88", "O 80 (In3Ga) 3.06 -2.90 -2.57 -2.49 -2.60 0.60", "O 110 (In3) 3.08 5.74 3.89 3.56 4.11 0.50", "Ga 63 (4 O) 3.17 20.6 19.4 19.4 20.0 0.69", "In 49 (6 O) 3.21 -280 -242 -240 -255 0.26", "O 148 (InGa2) 3.39 6.07 5.54 5.23 5.71 0.12", "O 139 (In2Ga2, was InGa2) 3.50 -3.98 -2.74 -2.61 -2.77 0.35", "O 104 (In2Ga) 3.51 5.23 4.27 3.89 4.45 0.82", "In 52 (6 O, was 5 O) 3.56 185 306 305 321 0.29", "O 92 (In2Ga) 3.73 4.52 4.42 4.13 4.63 0.20", "In 13 (6 O) 3.82 -184 224 222 235 0.54", "Ga 61 (5 O) 3.97 7.4 -7.9 -8.0 -8.1 0.57"]}, "run_times": ["r²SCAN ground state, with core levels and field gradients, in VASP, 2 runs (179 to 180 atoms): 653 to 660 s each on 16 vCPUs (AMD EPYC, Intel Xeon).", "LAK ground state, with core levels and field gradients, in VASP (179 atoms): 1,118 s on 16 vCPUs (AMD EPYC).", "HSE06 ground state, with core levels and field gradients, in VASP (179 atoms): 3,102 s on 16 vCPUs (Intel Xeon)."]}